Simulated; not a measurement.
{"step": "MoO(Cp)* → Mo(Cp)* + O*", "abbreviations": {"Cp": "cyclopentadienyl, C5H5"}, "face": "Mo(111)", "about": "Part of a network of reactions for the thermal atomic layer deposition of Mo on itself. The slab was cut from the crystal at rev-vdW-DF2's lattice (a = 3.149 Å), and is 9.7 Å thick, with its lowest 50% of atoms held. In rev-vdW-DF2 its surface energy is 8% above that of the lowest face that was tried, (110). In rev-vdW-DF2's tests of this slab with Cl, CO and an adatom, a finer k-mesh than the energies' moved an energy of adsorption by up to 0.03 eV (1.5%), a wider cell (where the site was the same) by 0.010 eV (0.6%), and more held layers by 0.06 eV (3.7%), where the percentages are of those energies' mean size.", "method": "Plane-wave PAW DFT in our DFT code. rev-vdW-DF2 made the structures and vibrations, from starts that learned potentials proposed, and r²SCAN+rVV10, optB88-vdW and RPBE are single points on those structures. optB88-vdW is close kin to rev-vdW-DF2, so their agreement shows little, and RPBE has no dispersion, so it binds large fragments too weakly. A star marks what is adsorbed. Each fragment is alone in its cell on a clean face, where a film that grows is crowded and rough. Energies are electronic, with no zero-point energy unless they say so. The slab is Mo84, with its lowest 42 atoms held, in a cell of 1.20 nm² by 27.5 Å, with a dipole correction. Its k-mesh is 2×2 shifted for structures and 3×3 shifted for energies, which are extrapolated from a Gaussian smearing of 0.2 eV. Each energy had a search for lower electronic states. rev-vdW-DF2's also tested for a magnet, and the other methods have spin only where it found one. Wavenumbers are with the slab held still, so by the reduced mass the stretch of a bond to one of its atoms is too low, by up to about half where that atom is much the lighter. Reactants and products are each at their lowest found, and apart, from runs that aren't among those timed here. Atoms count as bonded within 1.22 times the sum of their covalent radii plus 0.1 Å, and hollows of different stacking aren't told apart.", "search": "The learned potential PET-MAD began 18 scans and 40 guesses with the bonds half made, and refined the lowest, which it also tried at 24 other places. Another learned potential climbed from 32 copies of the lowest tops. DFT tried 3 of the lowest paths, and a lower one may exist. Moves between sites and conformers are taken to be faster than the step. One calculator jumped between all these structures, which is the likely cause of any warning on its trajectory's energy.", "known_errors": ["Against 15 barriers of small molecules on Ru, Rh, Ir and NiAl, derived from measurements (three are those of functionals that match molecular beams, one of them RPBE), the mean absolute error was 0.41 eV (46% of the mean size) in rev-vdW-DF2, 0.50 (55%) in r²SCAN+rVV10, 0.35 (39%) in optB88-vdW and 0.16 (18%) in RPBE. On average rev-vdW-DF2 put the 7 from the gas 0.56 eV (77%) too low, the 5 splittings on the surface 0.29 eV (31%) too low and the 3 recombinations 0.28 eV (22%) too high. In rev-vdW-DF2, 29 differences between them of over 0.2 eV (0.87 on average) were 58% off, and 86% had the right sign. So rev-vdW-DF2 missed our pass mark (0.2 eV and 25%, with differences under 50% off and 85% right in sign). RPBE met it. Trends between faces are barely tested. No measured case had a halogen, a precursor or a large ligand, or was on Mo or a silicide.", "In all 26 whole reactions that were checked against tabulated enthalpies (of metal halides, carbonyls and RuO₄), all four methods put the way from the gaseous precursor to the film too far uphill, by a mean 1.6 to 1.9 eV a molecule (47% to 57% of the mean size). Their spread doesn't show this error, and how it's shared among the steps is unknown.", "A random 162 steps were searched again on PET-MAD alone, about three times as hard and from another seed. In rev-vdW-DF2 its top was over 0.1 eV lower (about 14% of a typical barrier) in 24, and that much higher in 11. Only 10 of the lower ones were converged saddles that lead to the products, and those were at most 0.5 eV lower.", "As a test of the program alone, VASP made r²SCAN+rVV10 single points on the same structures for 1099 steps of smaller fragments without spin. Its barriers differed from our DFT code's by a mean 0.004 eV (0.6% of their mean size), and by at most 0.03."], "outcome": "The top is a saddle that was converged on DFT's forces, with a negative curvature along its mode. DFT relaxations from its two sides gave the structures before and after it. Those could stop at 0.05 eV/Å, so either may be a shelf and no true minimum.", "top_above_the_reactants_eV": {"rev-vdW-DF2": 0.65, "r²SCAN+rVV10": 0.69, "optB88-vdW": 0.54, "RPBE": 0.35, "range": "0.34 eV, 61% of their mean size (0.15 eV without RPBE)"}, "reaction_energy_eV": {"rev-vdW-DF2": -0.27, "r²SCAN+rVV10": -0.31, "optB88-vdW": -0.34, "RPBE": -0.47, "range": "0.20 eV, 58% of their mean size (0.07 eV without RPBE)", "signs": "agree"}, "rates": {"about": "By transition-state theory, at kT/h over the highest in free energy of the top and the two sides, with no tunnelling, diffusion or count of equivalent paths. Where two fragments meet, a constant is per site, and is to be multiplied by both coverages. The adsorbate's atoms vibrate harmonically on a rigid slab, with imaginary modes and those under 50 cm⁻¹ raised to that, which understates the entropy of what is loosely bound.", "°C": [200, 300, 400], "forward": {"rev-vdW-DF2_zero_point_change_to_the_top_eV": 0.09, "rev-vdW-DF2_prefactor_over_the_top_at_300_°C_per_s": "3.8e+13", "log10_rate_constant_per_s": {"rev-vdW-DF2": [5.7, 7.1, 8.0], "r²SCAN+rVV10": [5.3, 6.7, 7.8], "optB88-vdW": [6.9, 8.1, 8.9], "RPBE": [8.9, 9.8, 10.3], "range": [3.6, 3.1, 2.5], "range_without_RPBE": [1.6, 1.4, 1.1]}}, "backward": {"rev-vdW-DF2_zero_point_change_to_the_top_eV": -0.02, "rev-vdW-DF2_prefactor_over_the_top_at_300_°C_per_s": "4.7e+12", "log10_rate_constant_per_s": {"rev-vdW-DF2": [3.0, 4.7, 5.9], "r²SCAN+rVV10": [2.2, 4.0, 5.3], "optB88-vdW": [3.5, 5.1, 6.2], "RPBE": [4.2, 5.7, 6.7], "range": [2.0, 1.7, 1.4], "range_without_RPBE": [1.3, 1.1, 0.9]}}}, "in_rev-vdW-DF2": {"apart": {"MoO(Cp)*": "Mo to 7 Mo; C to 2 Mo (×2); H to 1 Mo; C to 1 Mo (×2); O to 1 Mo", "Mo(Cp)*": "Mo to 7 Mo", "O*": "O to 4 Mo"}, "along_the_path": {"before": {"eV_against_the_top_on_the_structures_mesh": -0.55, "parting_Mo1–O12_Å": 2.07, "bonded": "Mo to 7 Mo; C to 1 Mo; O to 2 Mo"}, "top": {"eV_against_the_top_on_the_structures_mesh": 0.0, "parting_Mo1–O12_Å": 2.89, "bonded": "Mo to 7 Mo; O to 2 Mo"}, "after": {"eV_against_the_top_on_the_structures_mesh": -0.74, "parting_Mo1–O12_Å": 3.67, "bonded": "Mo to 7 Mo; O to 4 Mo"}}, "at_the_top": {"bonds_to_the_slab_Å": {"Mo1–Mo(s)": [2.6, 2.6, 2.77, 2.9, 3.01, 3.09, 3.19], "O12–Mo(s)": [1.99, 2.0]}, "own_bonds_Å": {"Mo1–C2": 2.32, "Mo1–C4": 2.34, "C2–C4": 1.44, "Mo1–C6": 2.38, "C4–C6": 1.42, "Mo1–C8": 2.38, "C6–C8": 1.43, "Mo1–C10": 2.36, "C2–C10": 1.43, "C8–C10": 1.43}, "bader_charge_e": -0.99, "bader_charges_e": {"Mo1": 0.46, "C2": -0.19, "C4": -0.13, "C6": -0.11, "C8": -0.14, "C10": -0.12, "O12": -1.04}, "work_function_eV": {"clean": 4.27, "with_it": 4.0}, "d_band_centre_of_the_bonded_atoms_when_clean_eV": -0.17, "largest_move_of_a_slab_atom_Å": 0.14, "wavenumbers_cm-1": "140i 32 49 82 126 142 162 275 306 328 332 521 571 575 768 773 790 803 815 860 862 978 988 1034 1049 1094 1236 1330 1343 1398 1402 3035 3119 3144 3147 3160", "structure_Å": "Mo1 0.00 0.00 1.04; C2 -0.91 -1.20 2.80; H3 -1.45 -2.15 2.74; C4 0.49 -1.04 3.08; H5 1.22 -1.84 3.15; C6 0.74 0.35 3.27; H7 1.71 0.81 3.44; C8 -0.49 1.06 3.11; H9 -0.63 2.13 3.24; C10 -1.52 0.10 2.85; H11 -2.57 0.31 2.72; O12 2.56 1.36 1.10; Mo(s) 0.17 0.04 -1.56; Mo(s) -2.40 0.54 -0.70; Mo(s) 1.80 2.03 -0.63; Mo(s) 1.01 -2.37 -0.66; Mo(s) -1.56 -1.85 0.07; Mo(s) -0.77 2.48 0.06; Mo(s) 2.72 -0.36 0.11"}}, "run_times": ["a search for a fragment's poses with the learned potential PET-MAD (96 atoms): 555 s on 16 vCPUs (AMD EPYC).", "a search for a step's saddles with the learned potential PET-MAD (96 atoms): 1,073 s on 16 vCPUs (Intel Xeon).", "rev-vdW-DF2 search for a saddle and its ends in our DFT code, with the learned potential PET-MAD choosing the steps, 2 runs (96 atoms): 1,024 to 1,051 s each on 16 vCPUs (AMD EPYC).", "rev-vdW-DF2 relaxation of a slab in our DFT code (84 atoms): 71 s on 16 vCPUs (Intel Xeon).", "rev-vdW-DF2 single point on a slab in our DFT code, with a search for lower electronic states, 3 runs (84 to 96 atoms): 73 to 931 s each on 16 vCPUs (AMD EPYC, Intel Xeon).", "r²SCAN+rVV10 single point on a slab in our DFT code, with a search for lower electronic states, 2 runs (84 to 96 atoms): 220 to 278 s each on 16 vCPUs (AMD EPYC).", "optB88-vdW single point on a slab in our DFT code, with a search for lower electronic states, 2 runs (84 to 96 atoms): 70 to 184 s each on 16 vCPUs (AMD EPYC, Intel Xeon).", "RPBE single point on a slab in our DFT code, with a search for lower electronic states, 2 runs (84 to 96 atoms): 80 to 284 s each on 16 vCPUs (AMD EPYC, Intel Xeon).", "searches for saddles and their ends with a learned potential, and not DFT (96 atoms): 39 s on one shared H100.", "rev-vdW-DF2 force constants of an adsorbate by finite differences in our DFT code, 2 runs (96 atoms): 1,408 to 1,703 s each on 16 vCPUs (AMD EPYC, Intel Xeon)."]}